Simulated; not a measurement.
{"formula": "Hf2Ag3Au", "space_group": "P4mm", "property": "relaxed structure and formation energy", "method": {"name": "r²SCAN", "program": "our DFT code", "known_error": "On alloys and other crystals with few anions or none in our tests, it missed measured formation enthalpies by 0.05 eV per atom and volumes by 1.5% on average. Its competing phases and elements may have used any of our builds. Put on one zero, their energies agreed within 0.13 meV per atom in nine of ten, but about one magnetic run in fifty ended in another state."}, "notes": ["A learned potential took the relaxation's first steps, and DFT finished it. No distortion of lower symmetry was looked for, except any that an order of spins or orbitals brings, so the crystal may be unstable against one.", "The values with spin–orbit coupling rest on a further run, with no atom moved and the spins started along c. All the others leave it out. In our tests on six compounds, our DFT code and VASP differed by 0.01 eV per atom on average in the coupling's effect on the formation energy.", "The hull is built from a list of measured and predicted phases of these elements, in the same method. Most of those were relaxed by a learned potential and then loosely by DFT, which in a few left the potential's cell as it was.", "In our tests the cohesive energies of 22 transition metals missed by 0.4 eV per atom on average, and a compound carries its elements' errors in proportion.", "The states at the Fermi level are averaged over about 0.1 eV.", "A label such as Hf1 counts that element's sites, in the structure's order.", "The formation energy is relative to hcp Hf, fcc Ag and fcc Au.", "Our list of phases has no other structure of this formula, so none was compared."], "caution": "Some of these results are doubtful; see the notes after them.", "values": {"formation_energy_eV_per_atom": -0.152, "energy_above_hull_meV_per_atom": 84, "cohesive_energy_eV_per_atom": 4.28, "band_gap_eV": 0.0, "states_at_fermi_level_per_eV_per_atom": 0.31, "unenhanced_sommerfeld_coefficient_mJ_per_K2_per_mol_of_atoms": 0.73, "density_g_per_cm3": 13.21, "volume_Å3_per_atom": 18.38, "magnetic_order": "antiferromagnetic", "kind_of_order_is_decided_in_this_method": false, "net_moment_μB_per_formula_unit": 0.0, "formation_energy_with_spin_orbit_eV_per_atom": -0.164, "band_gap_with_spin_orbit_eV": 0.0, "states_at_fermi_level_with_spin_orbit_per_eV_per_atom": 0.31, "dimensions_of_bonding": 3, "is_polar": true, "nearest_neighbours_Å": {"Ag–Ag": 2.85, "Hf–Au": 2.88, "Ag–Au": 2.89, "Hf–Ag": 2.9}, "neighbours": {"Hf1": "4 Au at 2.88 Å, 6 Ag (1 at 2.91, 4 at 2.95 and 1 at 2.96 Å) and 4 Hf at 3.52 Å", "Hf2": "9 Ag (4 at 2.90, 1 at 2.92 and 4 at 2.93 Å), 1 Au at 2.94 Å and 4 Hf at 3.52 Å", "Ag1": "4 Au at 2.89 Å, 5 Hf (4 at 2.90 and 1 at 2.91 Å) and 1 Ag at 3.03 Å", "Ag2": "5 Ag (4 at 2.85 and 1 at 3.03 Å) and 5 Hf (4 at 2.93 and 1 at 2.96 Å)", "Ag3": "4 Ag at 2.85 Å, 5 Hf (1 at 2.92 and 4 at 2.95 Å) and 1 Au at 3.02 Å", "Au": "5 Hf (4 at 2.88 and 1 at 2.94 Å) and 5 Ag (4 at 2.89 and 1 at 3.02 Å)"}, "shortest_distances_of_other_pairs_Å": {"Au–Au": 3.52}, "lowest_mixture_of_other_formulas": [{"formula": "Hf2AgAu", "space_group": "Pmma", "share_of_atoms": 0.667, "formation_energy_eV_per_atom": -0.355, "structure_is_from": "OQMD"}, {"formula": "Ag", "share_of_atoms": 0.333}], "energy_above_that_mixture_meV_per_atom": 84}, "structure": {"cell": {"a": 3.523, "c": 8.887}, "sites": [["Hf", "1a", 0, 0, 0], ["Hf", "1b", 0.5, 0.5, 0.4936], ["Ag", "1a", 0, 0, 0.327], ["Ag", "1a", 0, 0, 0.6675], ["Ag", "1b", 0.5, 0.5, 0.8228], ["Au", "1b", 0.5, 0.5, 0.1626]], "relaxed_in": "r²SCAN", "before_relaxation": {"source": "a calculated one from the Open Quantum Materials Database", "space_group": "P4mm", "cell": {"a": 3.544, "c": 8.888}, "sites": [["Hf", "1a", 0, 0, 0], ["Hf", "1b", 0.5, 0.5, 0.4937], ["Ag", "1a", 0, 0, 0.3273], ["Ag", "1a", 0, 0, 0.666], ["Ag", "1b", 0.5, 0.5, 0.824], ["Au", "1b", 0.5, 0.5, 0.162]]}}, "notes_on_the_results": {"notes": ["The magnetic order is undecided, since the lowest states are too close to rank with confidence. DFT often gives a metal weak moments that the real one lacks, so this one's may not be real."]}, "run_times": {"relaxation_and_ground_state": ["The learned potential PET-MAD, first guess at the structure, which DFT may not use (6 atoms): 15 s on 4 vCPUs (AMD EPYC).", "Our DFT code, r²SCAN single point, 11 runs: from 17 s (6 atoms, 294 k-points, light settings) to 1.9 min (12 atoms, 150 k-points, spin-polarised, light settings) on 4 vCPUs (Intel Xeon), summing to 9.1 min.", "Our DFT code, r²SCAN single point, 2 runs (12 atoms, spin-polarised): 26 s (392 k-points) and 37 s (144 k-points, light settings) on 16 vCPUs (AMD EPYC).", "Our DFT code, r²SCAN relaxation (6 atoms, 384 k-points, spin-polarised, 5 steps): 14 s on 16 vCPUs (AMD EPYC).", "Our DFT code, r²SCAN single point with band energies (12 atoms, 392 k-points, bands at 130 k-points, spin-polarised): 55 s on 16 vCPUs (Intel Xeon).", "Our DFT code, r²SCAN single point with density of states (12 atoms, 98 k-points, 784-point k-mesh for the density of states, spin-polarised): 21 s on 16 vCPUs (AMD EPYC).", "Our DFT code, r²SCAN+SOC single point with density of states (12 atoms, 98 k-points, 784-point k-mesh for the density of states): 52 s on 16 vCPUs (AMD EPYC).", "Together these used 92 vCPU-minutes."]}}